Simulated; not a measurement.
{"formula": "CaZn2N2", "space_group": "P-3m1", "property": "the gap in a hybrid made for molecules, with unscreened exchange at long range", "method": {"name": "a long-range corrected hybrid, starting from the crystal as relaxed in r²SCAN", "program": "dft", "settings": {"hybrid": "CAM-B3LYP"}, "run_in": "CAM-B3LYP", "as_run": ["The DFT code calculated the crystal as relaxed in r²SCAN, with no atom moved, in CAM-B3LYP, which has 19% exact exchange at short range and 65% at long range, with parameters fitted to molecules."], "in_general": "CAM-B3LYP (Yanai et al., 2004) and LC-ωPBE (Vydrov and Scuseria, 2006) lack a crystal's screening. Spin–orbit coupling and zero-point motion are left out. Allowing for those, in our tests CAM-B3LYP's gaps were 1 to 3 eV too wide in semiconductors and main-group oxides, and LC-ωPBE's 4 to 5, reaching 5 and 7 with partly filled d shells. CAM-B3LYP was within about 1 eV in alkali halides and alkaline-earth fluorides. The DFT code gives the levels and the moments. Our own scripts find the band edges, taking levels between the k-mesh's points from a like hybrid of shorter range."}, "notes": ["The DFT code calculated the crystal as relaxed in r²SCAN, with no atom moved, in CAM-B3LYP, which has 19% exact exchange at short range and 65% at long range, with parameters fitted to molecules."], "values": {"band_gap_by_CAM-B3LYP_in_eV": 4.79}, "structure": {"cell": {"a": 3.44, "c": 5.977}, "sites": [["Ca", "1a", 0, 0, 0], ["Zn", "2d", "1/3", "2/3", 0.3617], ["N", "2d", "1/3", "2/3", 0.7387]], "relaxed_in": "r²SCAN", "starting_structure": "a calculated one from the Materials Project"}, "notes_on_the_results": {"notes": ["Band gap (CAM-B3LYP): 4.79 eV, direct, at Γ. r²SCAN's own gap is 1.13 eV, and direct."]}, "run_times": {"this_calculation": ["CAM-B3LYP single point (5 atoms, 288 k-points): 15 s on 16 vCPUs (Intel Xeon)."]}}